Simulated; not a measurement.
{"formula": "CrGeSe3", "space_group": "P2_1/m", "property": "relaxed structure and formation energy", "method": {"name": "r²SCAN+rVV10", "program": "dft", "known_error": "On layered crystals in our tests, it missed measured formation enthalpies by 0.08 eV per atom and volumes by 1.9% on average. Its competing phases and elements may have used one too. Put on one zero, their energies agreed within 0.13 meV per atom in nine of ten, but about one magnetic run in fifty ended in another state."}, "notes": ["A learned potential took the relaxation's first steps, and DFT finished it. No distortion of lower symmetry was looked for, except any that an order of spins or orbitals brings, so the crystal may be unstable against one.", "The hull is built from a list of measured and predicted phases of these elements, in the same method. Most of those were relaxed by a learned potential and then loosely by DFT, which in a few left the potential's cell as it was.", "In our tests the cohesive energies of 22 transition metals missed by 0.4 eV per atom on average, and a compound carries its elements' errors in proportion.", "A label such as Se1 counts that element's sites, in the structure's order.", "A non-collinear magnetic order, of which none was calculated, may be lower.", "Its gap is called direct or indirect in the zone of the magnetic cell, which is twice as large as the crystal's primitive cell and folds its bands.", "r²SCAN+rVV10 can choose the wrong magnetic order, or give one to a crystal that really has none."], "caution": "Some of these results are doubtful; see the notes after them.", "structure": {"cell": {"a": 6.459, "b": 3.677, "c": 9.158, "beta": 88.84}, "sites": [["Cr", "2e", 0.0762, 0.25, 0.3354], ["Ge", "2e", 0.4308, 0.25, 0.7025], ["Se", "2e", 0.0797, 0.25, 0.8146], ["Se", "2e", 0.3914, 0.25, 0.166], ["Se", "2e", 0.7608, 0.25, 0.5105]], "relaxed_in": "r²SCAN+rVV10", "before_relaxation": {"source": "a calculated one from the Alexandria database", "space_group": "P2_1/m", "cell": {"a": 6.577, "b": 3.671, "c": 9.486, "beta": 90.42}, "sites": [["Cr", "2e", 0.0691, 0.25, 0.3338], ["Ge", "2e", 0.4279, 0.25, 0.6941], ["Se", "2e", 0.0839, 0.25, 0.812], ["Se", "2e", 0.3819, 0.25, 0.1781], ["Se", "2e", 0.7751, 0.25, 0.5071]]}}, "values": {"formation_energy_eV_per_atom": -0.529, "energy_above_hull_meV_per_atom": 47, "cohesive_energy_eV_per_atom": 3.71, "band_gap_eV": 0.07, "gap_is_direct": false, "least_direct_gap_eV": 0.69, "density_g_per_cm3": 5.52, "volume_Å3_per_atom": 21.75, "magnetic_order": "antiferromagnetic", "kind_of_order_is_decided_in_this_method": true, "net_moment_μB_per_formula_unit": 0.0, "dimensions_of_bonding": 2, "is_polar": false, "nearest_neighbours_Å": {"Ge–Se": 2.47, "Cr–Se": 2.52}, "neighbours": {"Cr": "6 Se at 2.52 to 2.57 Å [CrSe₆ octahedron, angles 87 to 94°]", "Ge": "6 Se at 2.47 to 2.97 Å [GeSe₆ octahedron, uneven bonds, angles 77 to 103°]", "Se1": "1 Ge at 2.47 Å and 2 Cr at 2.52 Å", "Se2": "2 Ge at 2.49 Å and 1 Cr at 2.53 Å", "Se3": "3 Cr (2 at 2.56 and 1 at 2.57 Å) and 3 Ge (1 at 2.74 and 2 at 2.97 Å)"}, "shortest_distances_of_other_pairs_Å": {"Cr–Cr": 3.65, "Ge–Ge": 3.68, "Cr–Ge": 3.69}, "lowest_mixture_of_other_formulas": [{"formula": "Cr2Se3", "space_group": "R-3", "share_of_atoms": 0.5, "formation_energy_eV_per_atom": -0.834, "structure_is_from": "the Materials Project"}, {"formula": "GeSe2", "space_group": "I-42d", "share_of_atoms": 0.3, "formation_energy_eV_per_atom": -0.301, "structure_is_from": "the Materials Project"}, {"formula": "GeSe", "space_group": "R-3m", "share_of_atoms": 0.2, "formation_energy_eV_per_atom": -0.242, "structure_is_from": "Alexandria"}], "energy_above_that_mixture_meV_per_atom": 27}, "notes_on_the_results": {"notes": ["Through its 6 Se, Cr shares edges with 4 Cr and 5 Ge, and corners with 3 Ge. Through its 6 Se, Ge shares edges with 5 Cr and 4 Ge, and corners with 3 Cr.", "The strongest bonds, judged by their lengths, form layers, and the shortest contact between those is Se–Se at 3.80 Å.", "The formation energy is relative to antiferromagnetic bcc Cr, diamond Ge and trigonal Se.", "The crystal lies 47 meV per atom above another structure of this formula, one built by analogy with a form of CrGeTe₃, in space group R-3. That structure has a formation energy of −0.576 eV per atom and 22.5 Å³ per atom, and is listed with 10 atoms in its primitive cell. On its own mesh of k-points, that structure's gap is 1.2 eV in r²SCAN+rVV10 (a full calculation may find another magnetic order, and a gap that differs by about 1 eV).", "The GeSe in the mixture lies 29 meV per atom below a measured form, which is in space group Pnma (COD 1528768).", "Against the structure on which the magnetic orders were first compared, the lowest one's relaxation strains the crystal by up to 1.7% and shifts atoms by up to 0.09 Å.", "Calculated moments can open a gap as narrow as this crystal's in one that is really a metal, as r²SCAN's do in TaSe₂, though a real gap may also be wider."]}, "run_times": {"relaxation_and_ground_state": ["The learned potential PET-OMat, first guess at the structure, which DFT may not use (10 atoms): 8 s on 4 vCPUs (AMD EPYC).", "r²SCAN+rVV10 single point (10 atoms, 40 k-points, spin-polarised): 22 s on 4 vCPUs (AMD EPYC).", "r²SCAN+rVV10 single point, 16 runs (light settings): from 9 s (10 atoms, 216 k-points) to 59 s (40 atoms, 60 k-points, spin-polarised) on 16 vCPUs (AMD EPYC), summing to 5.0 min.", "r²SCAN+rVV10 relaxation, 6 runs (spin-polarised): from 31 s (10 atoms, 400 k-points, 4 steps) to 57 s (20 atoms, 200 k-points, 2 steps) on 16 vCPUs (AMD EPYC), summing to 4.6 min.", "r²SCAN+rVV10 single point with band energies, 3 runs (20 atoms, 200 k-points, spin-polarised): from 42 s (bands at 15 k-points) to 96 s (bands at 178 k-points) on 16 vCPUs (AMD EPYC), summing to 3.1 min.", "Together these used 3.4 vCPU-hours."]}}